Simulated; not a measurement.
{"material": "amorphous Ge₀.₇B₀.₃O₁.₈₅ on Si", "family": "amorphous insulators on silicon, germanium and other cubic channels", "design": {"channel": "Si", "host": "Ge", "guest": "B", "share": 0.3, "nitrogen": 0}, "what": "one cell of amorphous Ge₀.₇B₀.₃O₁.₈₅", "formula": "B12Ge28O74", "method": "Quenched from the melt with the learned potential PET-MAD, which also gave the vibrations, and relaxed with its cell in r²SCAN (our DFT code). The gap with vibrations is from one snapshot, so its difference from the gap at rest is noisy. A gap is at Γ. It passes over one filled level for every 20 anions, and up to as many empty ones that are spread over fewer than ten atoms. The optical permittivity is from r²SCAN in VASP.", "check_against_measurements": {"summary": "This method failed its check, against internal photoemission from one group on 12 channels and photoemission from seven groups on silicon. Between channels, a change in the insulator's conduction edge over the channel's valence edge was 0.68 eV off (root mean square), where 0.5 was allowed and predicting no change gives 0.70. A change of insulator was 0.69 eV off for electrons, against 0.64, and 0.87 for holes, against 0.92. Without silica, both were about twice as far off as predicting no change. Against internal photoemission, the conduction edges of insulators other than silica lay 0.5 eV too low on silicon, on average, and 0.5 eV too high on germanium. Barriers for holes were 0.7 eV too high on average, and Al₂O₃'s and HfO₂'s on silicon 0.9 to 2.3 eV too high. Nine of the alloy channels weren't compared, SiGe among them. The channel's gap, which the barrier for electrons subtracts, is unchecked, as are the density, the permittivity and the bonds.", "properties": {}}, "caveats": ["By our own rule, a cell is partly crystallised if its cations' strongest Bragg peak is over half a perfect crystal's. Glassy ones have 0.15 to 0.4 of it, and some lie between.", "The hybrid's gaps of these glasses can miss those of real films by about 2 eV either way. Silica's is 9.9 eV against a measured 8.9 (Afanas'ev and Stesmans, 2000)."], "quench_ps": 14.4, "partly_crystallised": false, "density_g_cm3": 3.055, "optical_permittivity_zz": 2.36, "gap_ev": {"r2scan": 4.115, "hse06": 5.364, "dielectric_dependent_pbe0": 8.03, "dielectric_dependent_pbe0_with_vibrations": 7.398}, "cations": {"B": {"anions_around": 3.0, "median_bond_angstrom": 1.371}, "Ge": {"anions_around": 4.036, "median_bond_angstrom": 1.745}}, "largest_force_left_ev_angstrom": 0.041, "structure_from_learned_potential": {"lattice_angstrom": [[12.217, 0.0, 0.0], [0.0, 12.217, 0.0], [0.0, 0.0, 12.217]], "sites_fractional": [["O", 0.8848, 0.7317, 0.126], ["B", 0.064, 0.8159, 0.7633], ["O", 0.7693, 0.849, 0.2309], ["O", 0.866, 0.6015, 0.7211], ["Ge", 0.4517, 0.6083, 0.4946], ["O", 0.7023, 0.0661, 0.2825], ["Ge", 0.7616, 0.8208, 0.5389], ["O", 0.5438, 0.0624, 0.1609], ["Ge", 0.7774, 0.168, 0.7708], ["O", 0.061, 0.8271, 0.4625], ["O", 0.874, 0.2638, 0.8168], ["Ge", 0.0635, 0.3102, 0.4659], ["O", 0.1453, 0.3971, 0.5468], ["Ge", 0.5349, 0.8247, 0.3878], ["O", 0.9622, 0.5438, 0.9249], ["O", 0.4486, 0.9167, 0.4543], ["Ge", 0.6762, 0.9543, 0.1936], ["Ge", 0.96, 0.1273, 0.6121], ["O", 0.3573, 0.1872, 0.4891], ["Ge", 0.322, 0.7874, 0.6483], ["O", 0.8463, 0.9218, 0.4905], ["O", 0.4248, 0.7028, 0.597], ["O", 0.0371, 0.8161, 0.6539], ["O", 0.1956, 0.0073, 0.2955], ["O", 0.551, 0.8653, 0.246], ["Ge", 0.8548, 0.5803, 0.5808], ["O", 0.1551, 0.8696, 0.8002], ["O", 0.1956, 0.5325, 0.9139], ["Ge", 0.0302, 0.5396, 0.3935], ["O", 0.6534, 0.8763, 0.8423], ["O", 0.6342, 0.2953, 0.5163], ["Ge", 0.6565, 0.4356, 0.4971], ["O", 0.8223, 0.1074, 0.6468], ["O", 0.9853, 0.5732, 0.5251], ["O", 0.9741, 0.9737, 0.301], ["O", 0.5522, 0.5215, 0.5461], ["O", 0.6392, 0.2876, 0.207], ["B", 0.2418, 0.8147, 0.8476], ["Ge", 0.9754, 0.9392, 0.4404], ["O", 0.6534, 0.232, 0.7404], ["O", 0.2615, 0.4682, 0.7412], ["Ge", 0.0133, 0.2287, 0.8257], ["Ge", 0.9784, 0.6194, 0.805], ["O", 0.0769, 0.3955, 0.0676], ["B", 0.1872, 0.529, 0.8021], ["B", 0.1037, 0.8051, 0.5633], ["Ge", 0.46, 0.0698, 0.0375], ["O", 0.0285, 0.0414, 0.5238], ["O", 0.6541, 0.8554, 0.4532], ["O", 0.3039, 0.746, 0.7838], ["O", 0.501, 0.6753, 0.1233], ["B", 0.3635, 0.4124, 0.2371], ["O", 0.5118, 0.173, 0.3718], ["O", 0.7785, 0.4612, 0.5655], ["Ge", 0.6605, 0.9911, 0.9268], ["B", 0.4012, 0.1816, 0.3862], ["O", 0.1666, 0.58, 0.388], ["O", 0.328, 0.8369, 0.1652], ["O", 0.7146, 0.9573, 0.0556], ["B", 0.3554, 0.2319, 0.5925], ["B", 0.7834, 0.7591, 0.1644], ["O", 0.0098, 0.3995, 0.3689], ["Ge", 0.1954, 0.151, 0.2899], ["Ge", 0.0923, 0.9278, 0.2325], ["O", 0.558, 0.0775, 0.5925], ["O", 0.6778, 0.459, 0.3577], ["O", 0.7677, 0.0697, 0.872], ["O", 0.7856, 0.684, 0.511], ["O", 0.3505, 0.3713, 0.1351], ["O", 0.4455, 0.2167, 0.0633], ["O", 0.9632, 0.2582, 0.5528], ["O", 0.3559, 0.929, 0.6504], ["Ge", 0.0823, 0.5213, 0.0023], ["B", 0.6563, 0.8644, 0.7315], ["O", 0.4949, 0.9077, 0.0293], ["O", 0.0008, 0.7582, 0.8356], ["O", 0.7534, 0.8393, 0.6807], ["O", 0.0938, 0.6224, 0.1011], ["O", 0.2721, 0.4537, 0.288], ["Ge", 0.5948, 0.161, 0.2559], ["O", 0.6164, 0.5201, 0.147], ["B", 0.2609, 0.522, 0.377], ["B", 0.3572, 0.2825, 0.0654], ["O", 0.0347, 0.1199, 0.7349], ["Ge", 0.1904, 0.361, 0.6783], ["O", 0.1332, 0.2037, 0.4051], ["Ge", 0.4649, 0.814, 0.1294], ["O", 0.0886, 0.3409, 0.7781], ["O", 0.3358, 0.1839, 0.295], ["O", 0.121, 0.9418, 0.0924], ["O", 0.0912, 0.7864, 0.2482], ["Ge", 0.005, 0.689, 0.1902], ["O", 0.2713, 0.8236, 0.953], ["O", 0.2691, 0.2658, 0.997], ["Ge", 0.1358, 0.2665, 0.048], ["O", 0.446, 0.2685, 0.6464], ["O", 0.4967, 0.6875, 0.3802], ["O", 0.1297, 0.1984, 0.1736], ["O", 0.5635, 0.8674, 0.6691], ["Ge", 0.5975, 0.4201, 0.2464], ["O", 0.0528, 0.1931, 0.9573], ["O", 0.5462, 0.0784, 0.9222], ["B", 0.6053, 0.6319, 0.1369], ["O", 0.6943, 0.6982, 0.1325], ["O", 0.1032, 0.5776, 0.7445], ["Ge", 0.2583, 0.9136, 0.0618], ["O", 0.9532, 0.6061, 0.2946], ["O", 0.3182, 0.0415, 0.041], ["O", 0.2082, 0.768, 0.5662], ["Ge", 0.5766, 0.217, 0.6214], ["O", 0.3413, 0.531, 0.4542], ["O", 0.4616, 0.4183, 0.2917], ["Ge", 0.4841, 0.9563, 0.5907], ["O", 0.2581, 0.2391, 0.6473]]}, "structure_after_r2scan": {"lattice_angstrom": [[12.589, -0.046, 0.131], [-0.046, 12.124, 0.208], [0.131, 0.208, 11.927]], "sites_fractional": [["O", 0.895, 0.7227, 0.1309], ["B", 0.0586, 0.8099, 0.7779], ["O", 0.7877, 0.8468, 0.2325], ["O", 0.8691, 0.5786, 0.7263], ["Ge", 0.4391, 0.6203, 0.4937], ["O", 0.6876, 0.0625, 0.283], ["Ge", 0.7648, 0.8012, 0.5268], ["O", 0.5248, 0.0885, 0.1501], ["Ge", 0.7651, 0.175, 0.7802], ["O", 0.0427, 0.8235, 0.4673], ["O", 0.8688, 0.2609, 0.8256], ["Ge", 0.0712, 0.2906, 0.4671], ["O", 0.1562, 0.3719, 0.5455], ["Ge", 0.543, 0.8207, 0.3844], ["O", 0.963, 0.5272, 0.9336], ["O", 0.495, 0.938, 0.4456], ["Ge", 0.693, 0.9471, 0.1988], ["Ge", 0.9431, 0.1215, 0.6199], ["O", 0.3597, 0.1839, 0.5031], ["Ge", 0.3157, 0.81, 0.6358], ["O", 0.8235, 0.9143, 0.4548], ["O", 0.4107, 0.7158, 0.5951], ["O", 0.0508, 0.8096, 0.6639], ["O", 0.2099, 0.9925, 0.3046], ["O", 0.5671, 0.8663, 0.2381], ["Ge", 0.86, 0.5636, 0.5823], ["O", 0.1303, 0.8738, 0.8331], ["O", 0.1893, 0.5203, 0.9162], ["Ge", 0.0394, 0.5193, 0.3979], ["O", 0.6661, 0.8851, 0.8326], ["O", 0.606, 0.3148, 0.5147], ["Ge", 0.6389, 0.4541, 0.4967], ["O", 0.8084, 0.1117, 0.6546], ["O", 0.9794, 0.5144, 0.5311], ["O", 0.9898, 0.9746, 0.2943], ["O", 0.5447, 0.5461, 0.5486], ["O", 0.635, 0.2908, 0.2122], ["B", 0.2324, 0.8396, 0.8449], ["Ge", 0.9595, 0.9339, 0.4346], ["O", 0.6564, 0.2564, 0.7401], ["O", 0.2529, 0.4564, 0.741], ["Ge", 0.0016, 0.2191, 0.8345], ["Ge", 0.9776, 0.6042, 0.8079], ["O", 0.0715, 0.3855, 0.0841], ["B", 0.1803, 0.5171, 0.8019], ["B", 0.1026, 0.817, 0.562], ["Ge", 0.4561, 0.1234, 0.0266], ["O", 0.9982, 0.025, 0.5347], ["O", 0.6543, 0.7685, 0.4476], ["O", 0.2757, 0.7671, 0.7699], ["O", 0.5209, 0.6738, 0.1189], ["B", 0.3552, 0.4307, 0.2249], ["O", 0.5072, 0.1732, 0.3768], ["O", 0.756, 0.4712, 0.5673], ["Ge", 0.6359, 0.9844, 0.9337], ["B", 0.4003, 0.1816, 0.3956], ["O", 0.1666, 0.5752, 0.4096], ["O", 0.3569, 0.8403, 0.1479], ["O", 0.7121, 0.9661, 0.0583], ["B", 0.3551, 0.2218, 0.611], ["B", 0.797, 0.7561, 0.1652], ["O", 0.039, 0.3815, 0.357], ["Ge", 0.2032, 0.1376, 0.2996], ["Ge", 0.1086, 0.9201, 0.2371], ["O", 0.5721, 0.0887, 0.6032], ["O", 0.6553, 0.4784, 0.3528], ["O", 0.7408, 0.0789, 0.8848], ["O", 0.8434, 0.6872, 0.5072], ["O", 0.3257, 0.3957, 0.1226], ["O", 0.4382, 0.2664, 0.0341], ["O", 0.9622, 0.2508, 0.5515], ["O", 0.3701, 0.9452, 0.6382], ["Ge", 0.08, 0.5111, 0.01], ["B", 0.665, 0.8634, 0.7235], ["O", 0.5252, 0.894, 0.9999], ["O", 0.9927, 0.7427, 0.8422], ["O", 0.7548, 0.8225, 0.6706], ["O", 0.0965, 0.6176, 0.1015], ["O", 0.2725, 0.4713, 0.2876], ["Ge", 0.5855, 0.1604, 0.2551], ["O", 0.6351, 0.5203, 0.1332], ["B", 0.2608, 0.5255, 0.3858], ["B", 0.3407, 0.313, 0.0491], ["O", 0.0169, 0.1094, 0.7435], ["Ge", 0.1884, 0.3434, 0.6854], ["O", 0.1323, 0.1738, 0.4182], ["Ge", 0.4899, 0.8143, 0.1139], ["O", 0.082, 0.3283, 0.7819], ["O", 0.3347, 0.1866, 0.3044], ["O", 0.1477, 0.9376, 0.0952], ["O", 0.097, 0.7776, 0.2524], ["Ge", 0.0121, 0.682, 0.1951], ["O", 0.2966, 0.8707, 0.9272], ["O", 0.2552, 0.2749, 0.9917], ["Ge", 0.1289, 0.2589, 0.0551], ["O", 0.4407, 0.2589, 0.6673], ["O", 0.4629, 0.7048, 0.3705], ["O", 0.1366, 0.1823, 0.1808], ["O", 0.5757, 0.869, 0.6587], ["Ge", 0.592, 0.4251, 0.2374], ["O", 0.0452, 0.1849, 0.969], ["O", 0.5347, 0.0888, 0.9127], ["B", 0.6228, 0.6327, 0.1285], ["O", 0.7067, 0.7046, 0.13], ["O", 0.0998, 0.568, 0.744], ["Ge", 0.2823, 0.9285, 0.057], ["O", 0.9635, 0.5932, 0.3025], ["O", 0.3306, 0.0632, 0.0488], ["O", 0.21, 0.813, 0.5445], ["Ge", 0.5721, 0.2296, 0.6311], ["O", 0.3409, 0.5284, 0.4618], ["O", 0.4553, 0.4279, 0.2672], ["Ge", 0.5011, 0.9678, 0.59], ["O", 0.26, 0.2222, 0.6694]]}, "run_times": ["r²SCAN and HSE06 on the channel's crystal in our DFT code (8 atoms): 26 s on 16 vCPUs (Intel Xeon).", "melt, quench and vibrations of the glass with PET-MAD, 6 runs (114 atoms): 2,451 to 2,650 s each on 4 vCPUs (AMD EPYC).", "r²SCAN relaxation of the glass in our DFT code, 6 runs (114 atoms): 265 to 439 s each on 16 vCPUs (AMD EPYC, Intel Xeon).", "levels of the glass in our DFT code, once with HSE06 and twice with dielectric-dependent PBE0, 6 runs (114 atoms): 340 to 924 s each on 16 vCPUs (AMD EPYC, Intel Xeon).", "melt and quench of the insulator on the channel with PET-MAD, 10 runs (235 atoms): 533 to 1,844 s each on 16 vCPUs (AMD EPYC, Intel Xeon).", "r²SCAN relaxation of the stack in our DFT code, 10 runs (235 atoms): 141 to 675 s each on 16 vCPUs (AMD EPYC, Intel Xeon)."]}